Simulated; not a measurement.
{"formula": "MgTe", "space_group": "Fm-3m", "property": "dielectric response", "method": {"name": "r²SCAN perturbation theory for the field, and r²SCAN+rVV10 finite displacements for the vibrations, at 0 K", "program": "dft", "known_error": "In our tests against measurements, in r²SCAN, electronic permittivities of main-group and closed-shell compounds were typically 4% too high (65 crystals), and static ones from 20 to 40 were 16% off (20, mostly measured at room temperature)."}, "notes": ["In our tests on crystals that have gaps under 1.5 eV and no Pb or Bi, the electronic permittivity was up to 40% off.", "The indices and the reflectance, at normal incidence, hold well below the gap and above the vibrations, and the polarisability is by Clausius and Mossotti's relation.", "The listed frequencies are harmonic, at Γ and transverse, with each degenerate set given once. Stability away from Γ wasn't calculated.", "The values leave out spin–orbit coupling.", "The remaining notes are on the crystal's structure and ground state.", "Without spin–orbit coupling, a narrow gap in r²SCAN+rVV10 of a compound of Sb, Te, Hg or Tl can be too wide as well as too narrow.", "With spin–orbit coupling a gap in r²SCAN+rVV10 is usually too narrow, so it needn't be nearer the real one than the gap without."], "caution": "The crystal's structure or ground state is in some doubt; see the notes after the results.", "values": {"static_permittivity": 21.6, "electronic_permittivity": 7.51, "ionic_permittivity": 14.1, "refractive_index": 2.74, "principal_refractive_indices": [2.74, 2.74, 2.74], "birefringence": 0.0, "reflectance_below_the_gap": 0.216, "electronic_polarisability_Å3_per_formula_unit": 8.5, "static_permittivity_tensor": [[21.6, 0, 0], [0, 21.6, 0], [0, 0, 21.6]], "electronic_permittivity_tensor": [[7.51, 0, 0], [0, 7.51, 0], [0, 0, 7.51]], "born_charges_e": [{"site": "Mg", "mean": 2.65}, {"site": "Te", "mean": -2.65}], "infrared_active_frequencies_cm-1": [152], "permittivity_that_each_adds": [14.1], "other_optical_frequencies_cm-1": [], "highest_polar_longitudinal_frequency_cm-1": 258}, "measured": ["Measured on MgTe (β, wurtzite, P63mc): static permittivity 6.1.", "Measured on MgTe (phase not stated): zone-centre LO phonon 292 cm⁻¹ (300 K, Raman spectroscopy).", "Measured on MgTe (phase not stated): zone-centre TO phonon 235 cm⁻¹ (300 K, Raman spectroscopy)."], "structure": {"cell": {"a": 5.926}, "sites": [["Mg", "4a", 0, 0, 0], ["Te", "4b", 0.5, 0.5, 0.5]], "relaxed_in": "r²SCAN+rVV10", "starting_structure": "a calculated one from the Materials Project"}, "ground_state": {"method": "r²SCAN+rVV10", "program": "dft", "energy_above_hull_meV_per_atom": 36, "magnetic_order": "none"}, "notes_on_the_results": {"notes": ["The ions' part of the static permittivity comes from the vibration at 152 cm⁻¹, whose kinetic energy is 84% Mg and 16% Te.", "The structure's symmetry forbids piezoelectricity.", "The remaining notes are on the crystal's structure and ground state.", "The crystal lies 36 meV per atom above another structure of this formula, a measured one (COD 1538744) in space group P6_3mc."]}, "run_times": {"this_property": ["r²SCAN+rVV10 finite-difference Γ-point phonons with their ground state (2 atoms, 7×7×7 k-mesh): 9 s on 4 vCPUs (Intel Xeon).", "r²SCAN DFPT permittivity and Born charges with their ground state (2 atoms, 7×7×7 k-mesh, further k-points of its own for the field's response): 13 s on 4 vCPUs (Intel Xeon).", "Together these used 88 vCPU-seconds."]}}